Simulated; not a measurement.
{"property": "migration barrier of a dopant or an impurity", "host": "HfZrO4", "host_structure": "ordered ferroelectric", "guest": "Cu", "defect": "interstitial Cu", "charge": 2, "unpaired_electrons": 1, "choice_of_charge": "A rough first look in r²SCAN tried the charges +2, +1 and 0. This one was taken as the lowest of those over part of the gap. It needn't be the stable one at a given Fermi level.", "definition": "The highest point of the lowest path that was found on which the guest can travel without end in at least one direction, counted from the defect's lowest form (a form is a relaxed local minimum), at a fixed charge and spin. As for diffusion in equilibrium, the path needn't pass through that form, though a guest that starts there has to get out of it first. The guest may take a host atom's site while that atom stays beside it (within 3.3 Å for the lowest form, unless the path has a lower one, and about 4.7 Å on the way, or 0.3 Å more in the larger cell). It leaves out the energy to form the defect, and any trapping at others.", "method": "Plane-wave PAW DFT in our DFT code, on the host's r²SCAN lattice, with the supercell fixed and all atoms free. Forms were relaxed from many starts and joined by climbing-image elastic bands, in r²SCAN at 420 eV, in 96 sites with one mean-value k-point. The search then went on from its low forms and hops in 240 sites with the Γ point. In all it took 106 relaxations and 66 bands in r²SCAN. r²SCAN's barrier is from single points on the deciding structures, at 520 eV with one mean-value k-point. HSE06's adds to each of those the change from r²SCAN to HSE06 in the 96-site cell, where both relaxed the forms and the bands. HSE06 had no search of its own. The number of unpaired electrons was held, and a path on which it changes could be lower. A charged cell has a uniform background, and no correction, which would nearly cancel in a barrier. There is no zero-point, thermal, spin–orbit or added dispersion term.", "known_errors": "Against measured barriers of interstitials, r²SCAN missed 13 in covalent semiconductors, mostly silicon, by 0.11 eV on average (at worst 0.75 too low); 5 of H, Li and He in TiO₂, SnO₂ and In₂O₃ by 0.42 eV on average (at worst 1.15 too low); and 10 loosely measured ones, most in nitrides, by 0.43 eV on average (at worst 1.15 too low). HSE06 did about as well. None was of a halogen or in HfO₂, ZrO₂ or Al₂O₃, and a measured barrier can include trapping or be along a harder direction. The search can miss a lower form or path. A second one, with other random starts and twice the effort, moved 3 of 97 barriers by over 0.1 eV. VASP, on the same structures, came within 0.02 eV of 18 r²SCAN barriers of closed-shell defects in hosts with a gap, on average, and 0.11 at worst.", "migration_barrier_eV": {"r2SCAN": 1.84, "HSE06": 1.98}, "r2SCAN_barrier_is_for_travel": "along [1 0 0]", "directions": {"about": "These are r²SCAN's as relaxed, and those by extent count from form A. Directions and planes are in the conventional cell, and stand for their equivalents, which together may span more dimensions than one path does. All but the lowest had a lighter search, and so are upper bounds.", "r2SCAN_barriers_by_extent_of_travel_eV": {"along [1 0 0]": 1.84, "within the (0 1 0) plane": 2.2, "in all three dimensions": 3.45}}, "path": {"about": "Structures and energies here are r²SCAN's as relaxed, before the final single points, and energies count from form A. A letter stands for all of a form's copies by symmetry, and a hop may be taken either way. Up to five of the lowest forms are listed, with those on the path. Other atoms than those named may lie well off their sites.", "forms": {"A": {"r2SCAN_energy_eV": 0.0, "is": "Cu between the sites. Nearest to the guest are 5 O at 1.85 to 2.17 Å."}, "B": {"r2SCAN_energy_eV": 0.06, "is": "Cu between the sites. Nearest to the guest are 4 O at 1.85 to 1.98 Å and 1 O at 2.20 Å."}, "C": {"r2SCAN_energy_eV": 1.65, "is": "Cu between the sites, with a displaced Hf atom 2.5 Å from it. Nearest to the guest are 4 O at 1.81 to 1.97 Å."}, "D": {"r2SCAN_energy_eV": 1.73, "is": "Cu between the sites. Nearest to the guest are 4 O at 1.80 to 1.99 Å."}, "E": {"r2SCAN_energy_eV": 2.14, "is": "Cu between the sites, with a displaced Hf atom 2.6 Å from it. Nearest to the guest are 4 O at 1.85 to 1.94 Å."}}, "hops": [{"hop": 1, "between": ["A", "B"], "largest_moves": "Cu by 3.0 Å", "r2SCAN_energies_along_it_eV": [0.0, 0.43, 1.36, 1.8, 1.84, 1.49, 0.5, 0.06], "is_the_highest": true, "its_moments_or_occupations_change_on_the_way": true}, {"hop": 2, "between": ["A", "B"], "largest_moves": "Cu by 3.0 Å", "r2SCAN_energies_along_it_eV": [0.0, 0.33, 1.12, 1.68, 1.83, 1.6, 0.67, 0.06]}], "a_sequence_of_hops_that_repeats": [1, 2], "at_the_highest_saddle": "Nearest to the guest are 3 O at 1.77 to 1.89 Å."}, "r2SCAN_as_relaxed_by_sites_in_the_supercell_eV": {"96": 1.83, "240": 1.84, "96, for the larger cell's form and saddle": 1.83}, "structures": {"about": "The cells are the host's r²SCAN ones. The atoms are those within 4.5 Å of the guest, in Å from it, as r²SCAN relaxed them. The saddle needn't lie beside the lowest form.", "space_group": "Pc (7)", "conventional_cell_ang": [[5.079, 0.0, 0.0], [0.0, 5.051, 0.0], [-0.016, 0.0, 5.266]], "supercell_ang": [[10.173, -10.103, -5.266], [-10.173, -10.103, 5.266], [-5.046, -10.103, -10.531]], "lowest_form": ["Cu 0.00 0.00 0.00", "O -0.98 0.85 -1.32", "O 1.04 -1.26 0.94", "O -1.43 -1.21 0.59", "O 1.46 1.32 0.06", "O -0.90 1.41 1.39", "Hf -0.23 -0.27 2.51", "O 1.09 -1.65 -1.74", "Zr 2.51 -0.30 -0.79", "Hf -0.26 2.63 -0.40", "Hf -0.19 -2.75 -0.42", "O -1.46 -1.61 -1.99", "Zr -2.86 -0.30 -0.76", "O 1.63 0.69 -2.54", "Hf -0.19 -0.30 -3.08", "O 1.57 0.73 2.82", "O -3.48 1.41 0.14", "Zr 2.30 2.40 1.93", "O 3.62 -1.32 0.64", "O 1.60 -3.64 0.14", "O -0.93 -3.64 1.35", "O 1.05 3.42 -1.76", "O 1.04 3.76 0.86", "O -1.51 -1.67 3.34", "Zr 2.34 -2.67 1.93", "O 1.04 -1.63 3.57", "Zr -2.77 2.39 1.93", "O -1.51 3.83 0.70", "O -1.49 3.43 -1.97", "O -0.93 1.39 -3.91", "O -0.98 0.74 4.07", "O -4.01 -1.28 0.86", "Zr -2.77 -2.68 1.92", "O -3.49 0.70 -2.51", "O 4.05 1.34 1.29", "O 4.20 0.74 -1.32", "O 3.65 -1.65 -2.01", "O -3.47 0.68 2.77"], "highest_saddle": ["Cu 0.00 0.00 0.00", "O 0.63 -1.35 -0.94", "O -0.33 1.74 0.25", "O 0.39 -0.48 1.79", "O -2.03 -1.08 0.49", "Hf -1.70 0.68 1.61", "Zr 1.44 0.52 -1.94", "O 2.33 1.53 -0.29", "Zr 1.20 -2.31 1.07", "Hf -1.44 -2.22 -1.30", "O -2.03 -0.45 -2.10", "O -2.74 1.55 -0.14", "O 2.96 -1.16 0.46", "O -0.06 1.90 -2.60", "O -0.25 1.83 2.74", "Zr 1.17 2.99 1.08", "Hf -1.42 2.93 -1.24", "O 0.46 -0.46 -3.46", "O -0.15 -3.53 -0.02", "O 2.36 1.89 2.40", "O -2.21 -0.45 3.20", "O 3.16 -0.48 -2.25", "Zr 1.12 0.56 3.72", "Hf 3.65 0.53 1.36", "O 0.39 3.90 -0.73", "O -0.13 -3.14 2.63", "O -0.15 -3.15 -2.67", "Hf -1.38 0.56 -3.88", "O 2.92 -0.49 3.09", "Zr -3.95 0.56 -1.57", "O -2.63 1.92 -2.80", "O -2.81 2.05 2.55", "O 2.42 -3.58 -0.18", "O 2.53 1.90 -2.98", "O -2.67 -3.49 -0.19", "Hf 3.70 -2.20 -1.24"]}, "warnings_in_any_run_including_those_set_aside": {"cutoff_below_recommended": "The cutoff of 420 eV is below the recommended 500 eV.", "lost_moment": "An atom or the cell lost its initial magnetic moment.", "changed_spin": "The magnetic moment of an atom or the cell changed by 0.3 Bohr magnetons between two SCF runs.", "changed_orbitals": "An atom's p, d or f electrons moved to other orbitals or atoms between two SCF runs.", "neb_electronic_states": "The barrier may be based on energies from two different electronic states.", "neb_end_point": "The last end point is at least 3.032 eV higher than another geometry on the same side of the energy maximum, so the barrier from this end point is underestimated.", "barrier_in_doubt": "The path is highest at an end point, so it has no barrier, to the accuracy of force_tolerance."}, "run_times": ["a first look at one charge, with several r²SCAN relaxations side by side, in our DFT code (97 atoms): 557 s on 16 vCPUs (AMD EPYC).", "a stretch of the search, which is many r²SCAN relaxations and elastic bands, in our DFT code, 6 runs (97 to 241 atoms): 3,675 to 9,346 s each on 16 vCPUs (AMD EPYC).", "r²SCAN single point, in our DFT code, 2 runs (97 atoms): 34 to 38 s each on 16 vCPUs (AMD EPYC).", "r²SCAN single point, at the higher cutoff and on the finer mesh, in our DFT code, 4 runs (241 atoms): 238 to 309 s each on 16 vCPUs (AMD EPYC).", "relaxations in r²SCAN and then in HSE06, in our DFT code, 2 runs (97 atoms): 306 to 344 s each on 16 vCPUs (AMD EPYC).", "elastic bands in r²SCAN and then in HSE06, with their ends' relaxations, in our DFT code, 2 runs (97 atoms): 2,547 to 2,552 s each on 16 vCPUs (AMD EPYC).", "HSE06 single point, in our DFT code (97 atoms): 226 s on 16 vCPUs (AMD EPYC)."]}